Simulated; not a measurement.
{"formula": "TiMo", "space_group": "Cmmm", "property": "electric field gradients and quadrupole couplings", "method": {"name": "r²SCAN", "program": "dft", "known_error": "In our tests on 74 crystals, none a known magnet or with a U, 83 quadrupole couplings lay typically 10% from the measured ones, but small ones can be far off, and in four salts with nearly degenerate d orbitals Fe's Mössbauer splittings were mostly 1.6 to 3 times too large."}, "notes": ["The gradients are for atoms at rest. Vzz is the tensor's principal value of largest size. A coupling is the size of eQVzz/h, for the isotope's tabulated quadrupole moment Q (Stone, IAEA, INDC(NDS)-0833, 2021). A site's number counts its element's sites in the structure's order.", "The gradients are those of the magnetic state, whose order, uneven filling of the orbitals or slight distortion can give a site a gradient or an asymmetry that the structure's symmetry forbids. Where it makes a site's atoms differ, the largest is given. An NQR line leaves out the hyperfine field of that order, which would split it."], "caution": "Some of these results are doubtful; see the notes after them.", "structure": {"cell": {"a": 4.499, "b": 15.903, "c": 4.493}, "sites": [["Ti", "2a", 0, 0, 0], ["Ti", "4i", 0, 0.1898, 0], ["Ti", "4j", 0, 0.3076, 0.5], ["Mo", "2c", 0.5, 0, 0.5], ["Mo", "4i", 0, 0.4008, 0], ["Mo", "4j", 0, 0.0989, 0.5]], "relaxed_in": "r²SCAN", "starting_structure": "a calculated one from the Open Quantum Materials Database"}, "values": {"sites": {"Ti1": {"Vzz_1e21_V_per_m2": -1.3, "asymmetry": 0.08, "Vzz_axis": "along b (towards a neighbouring Ti)", "isotope": "49Ti", "quadrupole_coupling_size_MHz": 7.79, "highest_NQR_line_MHz": 1.67}, "Ti2": {"Vzz_1e21_V_per_m2": 0.59, "asymmetry": 0.4, "Vzz_axis": "along b", "isotope": "49Ti", "quadrupole_coupling_size_MHz": 3.51, "highest_NQR_line_MHz": 0.74}, "Ti3": {"Vzz_1e21_V_per_m2": 0.23, "asymmetry": 0.21, "Vzz_axis": "along c", "isotope": "49Ti", "quadrupole_coupling_size_MHz": 1.37, "highest_NQR_line_MHz": 0.292}, "Mo1": {"Vzz_1e21_V_per_m2": -3.78, "asymmetry": 0.03, "isotope": "95Mo", "quadrupole_coupling_size_MHz": 2.01, "highest_NQR_line_MHz": 0.603}, "Mo2": {"Vzz_1e21_V_per_m2": -2.61, "asymmetry": 0.7, "isotope": "95Mo", "quadrupole_coupling_size_MHz": 1.39, "highest_NQR_line_MHz": 0.386}, "Mo3": {"Vzz_1e21_V_per_m2": -2.64, "asymmetry": 0.36, "isotope": "95Mo", "quadrupole_coupling_size_MHz": 1.4, "highest_NQR_line_MHz": 0.411}}}, "ground_state": {"method": "r²SCAN", "program": "dft", "energy_above_hull_meV_per_atom": 72, "magnetic_order": "antiferromagnetic", "kind_of_order_is_decided_in_this_method": false}, "notes_on_the_results": {"notes": ["At Mo1, Mo2 and Mo3, a coarser mesh of k-points may change the gradient by up to a quarter, or by 0.04 × 10²¹ V/m² where it is small.", "The remaining notes are on the crystal's structure and ground state.", "Another structure of this formula, one from Alexandria in space group Imma, lies 65 meV per atom below the crystal.", "The magnetic order is undecided, since the lowest states are too close to rank with confidence. DFT often gives a metal weak moments that the real one lacks, so this one's may not be real."]}, "run_times": {"this_property": ["r²SCAN single point with electric field gradients, 2 runs (20 atoms, spin-polarised): 1.9 min (288 k-points) and 2.0 min (594 k-points) on 16 vCPUs (Intel Xeon)."]}}